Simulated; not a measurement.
{"formula": "Mg5In5Sn2", "space_group": "C2/m", "property": "relaxed structure and formation energy", "method": {"name": "r²SCAN", "program": "dft", "known_error": "On alloys and other crystals with few anions or none in our tests, it missed measured formation enthalpies by 0.05 eV per atom and volumes by 1.5% on average. Its competing phases and elements may have used any of our builds. Put on one zero, their energies agreed within 0.13 meV per atom in nine of ten, but about one magnetic run in fifty ended in another state."}, "notes": ["A learned potential took the relaxation's first steps, and DFT finished it. No distortion of lower symmetry was looked for, except any that an order of spins or orbitals brings, so the crystal may be unstable against one.", "The values with spin–orbit coupling rest on a further run, with no atom moved. All the others leave it out.", "The hull is built from a list of measured and predicted phases of these elements, in the same method. Most of those were relaxed by a learned potential and then loosely by DFT, which in a few left the potential's cell as it was.", "The states at the Fermi level are averaged over about 0.1 eV.", "A label such as Mg1 counts that element's sites, in the structure's order.", "The formation energy is relative to hcp Mg, tetragonal In and grey Sn.", "Our list of phases has no other structure of this formula, so none was compared.", "r²SCAN puts grey tin, the reference for Sn, about 0.1 eV per atom too far below white tin, the metal (against the real difference in Mehl et al., arXiv:2010.07168). So a metal's formation energy can be about 0.1 eV too high for each Sn atom, as our fit to measured intermetallics also finds, with a wide scatter. That changes its energy above the hull only where elemental Sn is a competing phase."], "structure": {"cell": {"a": 14.542, "b": 4.399, "c": 10.133, "beta": 118.84}, "sites": [["Mg", "2a", 0, 0, 0], ["Mg", "4i", 0.0824, 0, 0.7501], ["Mg", "4i", 0.1668, 0, 0.4979], ["In", "2d", 0, 0.5, 0.5], ["In", "4i", 0.2565, 0, 0.2544], ["In", "4i", 0.334, 0, 0.9937], ["Sn", "4i", 0.4188, 0, 0.7435]], "relaxed_in": "r²SCAN", "before_relaxation": {"source": "a calculated one from the Alexandria database", "space_group": "C2/m", "cell": {"a": 14.229, "b": 4.484, "c": 10.586, "beta": 119.8}, "sites": [["Mg", "2a", 0, 0, 0], ["Mg", "4i", 0.0842, 0, 0.7518], ["Mg", "4i", 0.1648, 0, 0.4991], ["In", "2d", 0, 0.5, 0.5], ["In", "4i", 0.2507, 0, 0.2552], ["In", "4i", 0.3332, 0, 0.9938], ["Sn", "4i", 0.4179, 0, 0.7405]]}}, "values": {"formation_energy_eV_per_atom": -0.081, "energy_above_hull_meV_per_atom": 78, "cohesive_energy_eV_per_atom": 2.34, "band_gap_eV": 0.0, "states_at_fermi_level_per_eV_per_atom": 0.37, "unenhanced_sommerfeld_coefficient_mJ_per_K2_per_mol_of_atoms": 0.87, "density_g_per_cm3": 5.46, "volume_Å3_per_atom": 23.66, "magnetic_order": "none", "formation_energy_with_spin_orbit_eV_per_atom": -0.081, "band_gap_with_spin_orbit_eV": 0.0, "states_at_fermi_level_with_spin_orbit_per_eV_per_atom": 0.37, "dimensions_of_bonding": 3, "is_polar": false, "nearest_neighbours_Å": {"Mg–Sn": 3.07, "In–In": 3.11, "Mg–In": 3.11}, "neighbours": {"Mg1": "4 Sn at 3.17 Å, 6 In (4 at 3.24 and 2 at 3.36 Å) and 2 Mg at 3.28 Å", "Mg2": "7 In at 3.13 to 3.28 Å, 2 Sn at 3.22 Å and 3 Mg (1 at 3.27, 1 at 3.28 and 1 at 3.33 Å) [cuboctahedron]", "Mg3": "3 Sn (2 at 3.07 and 1 at 3.29 Å), 5 In (2 at 3.11, 2 at 3.28 and 1 at 3.30 Å) and 4 Mg (2 at 3.25, 1 at 3.27 and 1 at 3.33 Å)", "In1": "8 Mg (4 at 3.13 and 4 at 3.28 Å), 2 In at 3.20 Å and 2 Sn at 3.21 Å [cuboctahedron]", "In2": "6 Mg at 3.11 to 3.36 Å, 4 In (2 at 3.11, 1 at 3.20 and 1 at 3.33 Å) and 2 Sn at 3.37 Å [cuboctahedron]", "In3": "5 In (2 at 3.11 and 3 at 3.33 Å), 5 Mg (2 at 3.16, 2 at 3.24 and 1 at 3.28 Å) and 2 Sn at 3.28 and 3.31 Å [cuboctahedron]", "Sn": "7 Mg at 3.07 to 3.29 Å and 5 In at 3.21 to 3.37 Å [cuboctahedron]"}, "lowest_mixture_of_other_formulas": [{"formula": "Mg2Sn", "space_group": "Fm-3m", "share_of_atoms": 0.5, "formation_energy_eV_per_atom": -0.26, "structure_is_from": "the Materials Project"}, {"formula": "Mg2In5", "space_group": "P4/mbm", "share_of_atoms": 0.292, "formation_energy_eV_per_atom": -0.096, "structure_is_by_analogy": true}, {"formula": "In", "share_of_atoms": 0.208}], "energy_above_that_mixture_meV_per_atom": 78}, "notes_on_the_results": {"notes": ["The relaxed crystal is itself among the listed phases, one from Alexandria.", "No moments survive from a start with parallel spins."]}, "run_times": {"relaxation_and_ground_state": ["The learned potential PET-MAD, first guess at the structure, which DFT may not use (12 atoms): 11 s on 4 vCPUs (AMD EPYC).", "r²SCAN single point, 2 runs (12 atoms): 17 s (36 k-points, spin-polarised) and 19 s (120 k-points, light settings) on 4 vCPUs (AMD EPYC).", "r²SCAN single point, 2 runs (12 atoms): 10 s (120 k-points, spin-polarised, light settings) and 11 s (300 k-points) on 16 vCPUs (AMD EPYC).", "r²SCAN relaxation, 2 runs (12 atoms): 15 s (144 k-points, 7 steps) and 28 s (300 k-points, 6 steps) on 16 vCPUs (AMD EPYC).", "r²SCAN single point with band energies (12 atoms, 189 k-points, bands at 232 k-points): 25 s on 16 vCPUs (AMD EPYC).", "r²SCAN single point with density of states (12 atoms, 81 k-points, 648-point k-mesh for the density of states): 12 s on 16 vCPUs (AMD EPYC).", "r²SCAN+SOC single point with density of states (12 atoms, 81 k-points, 648-point k-mesh for the density of states): 49 s on 16 vCPUs (AMD EPYC).", "Together these used 43 vCPU-minutes."]}}